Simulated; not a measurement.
{"formula": "HfNbTe4", "space_group": "C2/m", "property": "electric field gradients and quadrupole couplings", "method": {"name": "r²SCAN+rVV10", "program": "dft", "known_error": "In our tests on 74 crystals, none a known magnet or with a U, 83 quadrupole couplings lay typically 10% from the measured ones, but small ones can be far off, and in four salts with nearly degenerate d orbitals Fe's Mössbauer splittings were mostly 1.6 to 3 times too large."}, "notes": ["The gradients are for atoms at rest. Vzz is the tensor's principal value of largest size. A coupling is the size of eQVzz/h, for the isotope's tabulated quadrupole moment Q (Stone, IAEA, INDC(NDS)-0833, 2021). A site's number counts its element's sites in the structure's order.", "Spin–orbit coupling is left out, which can move the gradients at and beside Hf and Te. In our tests it moved some heavy elements' by next to nothing, and Bi's in Bi₂Se₃ by over half.", "The gradients are those of the magnetic state, whose order, uneven filling of the orbitals or slight distortion can give a site a gradient or an asymmetry that the structure's symmetry forbids. Where it makes a site's atoms differ, the largest is given. An NQR line leaves out the hyperfine field of that order, which would split it."], "caution": "Some of these results are doubtful; see the notes after them.", "values": {"sites": {"Hf": {"Vzz_1e21_V_per_m2": -14.8, "asymmetry": 0.29, "isotope": "177Hf", "quadrupole_coupling_size_MHz": 1206, "highest_NQR_line_MHz": 256}, "Nb": {"Vzz_1e21_V_per_m2": -6.57, "asymmetry": 0.52, "Vzz_axis": "at 51° to its shortest bond (to Te)", "isotope": "93Nb", "quadrupole_coupling_size_MHz": 50.9, "highest_NQR_line_MHz": 8.29}, "Te1": {"Vzz_1e21_V_per_m2": -8.84, "asymmetry": 0.6}, "Te2": {"Vzz_1e21_V_per_m2": -6.23, "asymmetry": 0.77}}}, "structure": {"cell": {"a": 15.139, "b": 3.817, "c": 6.637, "beta": 115.93}, "sites": [["Hf", "2a", 0, 0, 0], ["Nb", "2d", 0, 0.5, 0.5], ["Te", "4i", 0.1306, 0, 0.7934], ["Te", "4i", 0.3681, 0, 0.6977]], "relaxed_in": "r²SCAN+rVV10", "starting_structure": "a guess, made by putting other elements into a structure that a learned potential had relaxed, and scaling its cell"}, "ground_state": {"method": "r²SCAN+rVV10", "program": "dft", "energy_above_hull_meV_per_atom": 50, "magnetic_order": "ferromagnetic", "kind_of_order_is_decided_in_this_method": false}, "notes_on_the_results": {"notes": ["By Löwdin's projections, Nb's d orbitals hold 4.23 electrons, and dxy + dx²−y² − (dxz + dyz)/2 − dz² is −0.12, with z along the axis of Vzz. These counts move charge from anions to cations, so they compare only between sites with like neighbours, and to about 0.03 electron. A positive imbalance makes Vzz more positive, but uneven p orbitals, which aren't counted, often outweigh it.", "At Hf, Te1 and Te2, a coarser mesh of k-points may change the gradient by up to a quarter, or by 0.04 × 10²¹ V/m² where it is small.", "The remaining notes are on the crystal's structure and ground state.", "The magnetic order is undecided, since the lowest states are too close to rank with confidence. DFT often gives a metal weak moments that the real one lacks, so this one's may not be real."]}, "run_times": {"this_property": ["r²SCAN+rVV10 single point with electric field gradients, 2 runs (6 atoms, spin-polarised): 2.4 min (1,080 k-points) and 5.3 min (3,024 k-points) on 16 vCPUs (Intel Xeon).", "r²SCAN+rVV10 single point (6 atoms, 512 k-points, spin-polarised): 1.8 min on 16 vCPUs (Intel Xeon).", "Together these used 2.5 vCPU-hours."]}}